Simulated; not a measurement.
{"formula": "Ba2NpVO6", "space_group": "Fm-3m", "property": "band gap", "method": {"name": "HSE06, without phonons or spin–orbit coupling", "program": "dft", "known_error": "We have no test on such magnets, and in our tests on four magnetic dioxides of actinides HSE06 missed the measured gap by 0.3 eV on average."}, "notes": ["The least direct gap is taken within one spin.", "Whether the gap is direct is judged in the zone of the magnetic cell, which is twice as large as the crystal's primitive cell and folds its bands.", "HSE06 can hold up moments and open a false gap in a compound that is really a metal, as many with one d electron or a mixed valence are.", "HSE06 with spin–orbit coupling isn't set up here for magnets.", "Spin–orbit coupling, which is left out, splits a partly filled f shell, and may change this gap markedly.", "The remaining notes are on the crystal's structure and ground state.", "A partly filled 5f shell has several states in r²SCAN, and a calculation can end in one that is up to 0.1 eV per atom above the lowest, with another gap and another ranking of the magnetic orders.", "The ground state's moments on neptunium are the spins alone, without the orbital moments that spin–orbit coupling brings. The real moments on neptunium, and their order, may be quite different, or they may vanish.", "r²SCAN puts the filled 5f levels of neptunium too high and the empty ones too low, so the real gap may be much wider than r²SCAN's, as it was by 1.5 to 2 eV in our tests of three dioxides.", "r²SCAN can choose the wrong magnetic order, or give one to a crystal that really has none."], "caution": "Some of these results are doubtful; see the notes after them.", "values": {"band_gap_eV": 1.8, "gap_type": "between opposite spins", "least_direct_gap_eV": 1.93, "band_gap_with_spin_orbit_eV": null}, "structure": {"cell": {"a": 8.34}, "sites": [["Ba", "8c", 0.25, 0.25, 0.25], ["Np", "4a", 0, 0, 0], ["V", "4b", 0.5, 0.5, 0.5], ["O", "24e", 0.2614, 0, 0]], "relaxed_in": "r²SCAN", "starting_structure": "a calculated one from the Alexandria database"}, "ground_state": {"method": "r²SCAN", "program": "dft", "energy_above_hull_meV_per_atom": 49, "band_gap_eV": 0.42, "magnetic_order": "ferrimagnetic"}, "notes_on_the_results": {"notes": ["The valence top is in the spin of the positive moments, and the conduction bottom in the other.", "HSE06's state is the lower of two that were found with the d or f orbitals filled differently, by 3 meV per atom.", "The remaining notes are on the crystal's structure and ground state.", "A distortion to a lower symmetry strains the crystal by up to 0.9% and shifts atoms by up to 0.09 Å, which is averaged out in the structure that is given."]}, "run_times": {"this_property": ["HSE06 single point with band energies, 2 runs (20 atoms, 24 k-points, bands at 6 k-points, spin-polarised): 7.4 to 7.6 min each on 16 vCPUs (AMD EPYC).", "PBEsol+U single point, 2 runs (20 atoms, 8 k-points, spin-polarised): 39 to 49 s each on 4 vCPUs (Intel Xeon).", "PBEsol+U search for the lowest filling of the orbitals (20 atoms, 8 k-points, spin-polarised, light settings): 7.4 min on 4 vCPUs (Intel Xeon).", "Together these used 4.6 vCPU-hours."]}}